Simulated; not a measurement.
{"formula": "Sr5Al2Sb6", "space_group": "Pbam", "property": "orbital make-up of the electronic states", "method": {"name": "r²SCAN+rVV10, with Löwdin's projections of the states", "program": "our DFT code", "known_error": "In our tests on 61 crystals, our DFT code and VASP agreed within 0.05 eV on a centre and 1 point on a share nine times in ten, but another choice of orbitals often changes a share by 10 to 60% of itself, and typically moves a centre by 0.1 eV, or by 0.3 for an early metal's d and 0.7 for a metal's p."}, "notes": ["Our DFT code projects the states on free atoms' orbitals, made orthogonal by Löwdin's method, and our own script averages over energy, so counts and shares are approximate.", "A shell's centre is the mean energy of the middle 80% of its filled states, over all its element's atoms, and its marks are the means around their 10% and 90% points. Its count includes its share of the bonds, so a formally empty shell has one too.", "Energies are from the valence-band top, and states are counted down to −17 eV. A shell may have gaps between its marks, so its centre is a mean and needn't be a level. Weight in a distant band can pull a mark far out, and the centre too.", "The shares of the highest filled and the lowest empty state are means over any states that are degenerate with them. Those within 0.3 eV can differ, since a flatter band nearby can outweigh that state.", "The rest of the states lies in shells that aren't named, such as most elements' outer s, or in no orbital, as between the atoms. Most metals' empty p shells aren't projected on, so their neighbours' counts and shares take in part of that weight.", "The empty d shell of Sr is projected on for the shares, and not for the counts.", "The d shell of Sr is wide enough to take in part of the neighbours' states, so its weight in the filled states can be too high.", "These states are calculated without spin–orbit coupling, which would split Sb 5p."], "caution": "The crystal's structure or ground state is in some doubt; see the notes after the results.", "values": {"filled_shells": {"Al 3p": {"electrons_per_atom": 2.0, "centre_eV": null, "lower_mark_eV": null, "upper_mark_eV": -1.7}, "Sb 5s": {"electrons_per_atom": 1.7, "centre_eV": -9.03, "lower_mark_eV": -10.3, "upper_mark_eV": -6.1}, "Sb 5p": {"electrons_per_atom": 4.3, "centre_eV": -2.03, "lower_mark_eV": -4.1, "upper_mark_eV": -0.9}}, "shares_within_0.3_eV_of_the_valence_band_top_percent": {"Sb 5p": 81, "Sr 4d": 16, "the rest": 2}, "shares_within_0.3_eV_of_the_conduction_band_bottom_percent": {"Sb 5p": 39, "Sr 4d": 34, "Al 3p": 8, "Sb 5s": 7, "the rest": 12}, "shares_of_the_highest_filled_state_percent": {"Sb 5p": 88, "Sr 4d": 10, "the rest": 2}, "shares_of_the_lowest_empty_state_percent": {"Sr 4d": 37, "Sb 5p": 33, "Sb 5s": 8, "Al 3p": 8, "the rest": 14}}, "structure": {"cell": {"a": 12.692, "b": 14.584, "c": 4.573}, "sites": [["Sr", "2a", 0, 0, 0], ["Sr", "4g", 0.0906, 0.2498, 0], ["Sr", "4g", 0.1726, 0.5139, 0], ["Al", "4h", 0.1728, 0.709, 0.5], ["Sb", "4g", 0.1614, 0.8141, 0], ["Sb", "4h", 0.0138, 0.4024, 0.5], ["Sb", "4h", 0.1596, 0.0958, 0.5]], "relaxed_in": "r²SCAN+rVV10", "starting_structure": "a calculated one from the Alexandria database"}, "ground_state": {"method": "r²SCAN+rVV10", "program": "our DFT code", "energy_above_hull_meV_per_atom": 0, "magnetic_order": "none"}, "notes_on_the_results": {"notes": ["Part of Al 3p lies far down, among the s bands, which pull its lower mark down to −9.1 eV, and can pull its centre too, which comes out at −4.01 eV, so neither is given as a value.", "The remaining notes are on the crystal's structure and ground state.", "The ground state's band edges weren't searched for again with spin–orbit coupling, so its gap with that may be too wide.", "In r²SCAN+rVV10, a gap as narrow as this crystal's is often half the real one, or less."]}, "run_times": {"this_property": ["Our DFT code, r²SCAN+rVV10 single point with density of states, 2 runs (26 atoms, 63 k-points, 240-point k-mesh for the density of states): 3.9 to 4.2 min each on 16 vCPUs (Intel Xeon).", "Of these, the runs added for the analysis of the shells (methods run: r²SCAN+rVV10) used 66 vCPU-minutes.", "Of these, the runs added for the analysis of the band edges (methods run: r²SCAN+rVV10) used 63 vCPU-minutes.", "A calculation may also rest on runs that weren't added for it."]}}